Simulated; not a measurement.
{"formula": "Al2O3", "space_group": "R-3c", "property": "Raman spectrum", "method": {"name": "harmonic modes at Γ, from force constants, Born charges and Raman tensors by perturbation theory in r²SCAN, with Placzek's formula for a powder's areas at 532 nm and 300 K, off resonance", "program": "The DFT code for the Raman tensors, 0.2.0 for the vibrations, the Born charges and the permittivity, and 0.2.0 for the crystal's structure, with our own scripts for the modes, their symmetries and their areas", "known_error": "In our tests on 40 insulators, half of 110 measured Raman lines were met within 1.4%, and nine in ten within 7%; the line of largest area was the one that is measured strongest in 8 of 10 crystals (whose spectra we took from memory), and no efficiency was set against a measured one."}, "notes": ["Strongest means of largest area. Widths aren't calculated, and a narrow line may stand taller.", "The remaining notes are on the crystal's structure and ground state.", "The gap in r²SCAN is typically 20 to 30% too narrow, by our tests."], "values": {"lines_allowed_by_symmetry": 7, "strongest_line_cm-1": 418, "strongest_line_percent_of_area": 49, "strongest_line_efficiency_1e-9_per_cm_per_sr": 2.5, "total_efficiency_1e-9_per_cm_per_sr": 5.2, "lines": [{"frequency_cm-1": 380, "symmetry": "Eg", "area_percent_of_strongest": 24, "kinetic_energy_and_motion": "O 97%"}, {"frequency_cm-1": 418, "symmetry": "A1g", "area_percent_of_strongest": 100, "kinetic_energy_and_motion": "Al 98%"}, {"frequency_cm-1": 432, "symmetry": "Eg", "area_percent_of_strongest": 11, "kinetic_energy_and_motion": "O 57%, Al 43%"}, {"frequency_cm-1": 448, "symmetry": "Eg", "area_percent_of_strongest": 3, "kinetic_energy_and_motion": "Al 71%, O 29%"}, {"frequency_cm-1": 578, "symmetry": "Eg", "area_percent_of_strongest": 4, "kinetic_energy_and_motion": "Al 79%, O 21%"}, {"frequency_cm-1": 645, "symmetry": "A1g", "area_percent_of_strongest": 26, "kinetic_energy_and_motion": "O 98%; stretches Al–O"}, {"frequency_cm-1": 751, "symmetry": "Eg", "area_percent_of_strongest": 37, "kinetic_energy_and_motion": "O 96%; stretches Al–O"}], "optical_modes_by_where_symmetry_allows_them": {"Raman": "2A1g + 5Eg", "infrared": "2A2u + 4Eu", "neither Raman nor infrared": "2A1u + 3A2g"}, "mean_electronic_permittivity": 3.06}, "measured": ["The measured highest Raman-active phonon that isn't an LO mode is 751 cm⁻¹, by Raman spectroscopy, on a polycrystal (Kargar et al., arXiv:1803.08954, 2018).", "A measured frequency includes anharmonicity, which a harmonic one leaves out, and a mode that the measurement doesn't see can lie higher.", "Measured: electronic permittivity 3.1 (single crystal, 300 K)."], "structure": {"cell": {"a": 4.759, "c": 12.995}, "sites": [["Al", "12c", 0, 0, 0.1481], ["O", "18e", 0.3064, 0, 0.25]], "relaxed_in": "r²SCAN", "starting_structure": "a measured one from the Crystallography Open Database"}, "ground_state": {"method": "r²SCAN", "program": "dft", "energy_above_hull_meV_per_atom": 0, "magnetic_order": "none"}, "notes_on_the_results": {"notes": ["This crystal's measured lines, matched by symmetry and order, are from Solonenko et al. (PMC9693301) and from Zeidler et al. (arXiv:1304.1717; at 300 K).", "A separate calculation of its harmonic spectrum, by frozen waves, found no imaginary mode at its own wavevectors.", "The structure was relaxed with older ones. The vibrations, the Born charges and the permittivity have the older ones too."]}, "run_times": {"this_property": ["r²SCAN DFPT Γ-point phonons, permittivity and Born charges with their ground state (10 atoms, 100 k-points, 144-point k-mesh for the field's response in a reduced basis): 91 s on 16 vCPUs (Intel Xeon).", "r²SCAN DFPT Raman tensors and χ⁽²⁾ with their ground state (10 atoms, 4×4×4 k-mesh, further k-points of its own for the field's response): 14 s on 16 vCPUs (Intel Xeon).", "Together these used 28 vCPU-minutes."]}}